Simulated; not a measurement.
{"series": "N between the atoms in Si, at each charge, as a scatterer of heat", "what_changes": "the charge", "about": "These values are gathered from the members' own records, and the series may have further members that aren't given here. A pair of members is compared in the methods that have both. The methods disagree on it if two put it in opposite orders, each by more than any stated margin, and it's otherwise too close to tell if one is within that margin. Signs are counted likewise. A percentage is null where the mean size is within the margin. Agreement between methods doesn't show that they're right.", "quantities": [{"quantity": "the thermal resistivity that 1e20 defects per cm³ add at 300 K, in m K/kW", "methods_and_checks": ["Each value is from VASP's force constants in that method, our T-matrix for one defect, and phono3py's Boltzmann equation, with our own sum over the three lowest branches. HSE06 and PBEsol take part of their force constants from r²SCAN, so the three aren't independent. Scattering by free carriers is left out, and for dopants that give them the measured added resistivity is typically four times r²SCAN's. For other impurities r²SCAN's is typically off by a factor of 1.6, either way. Both missed our pass mark of 1.5. Defects nearly always lower the conductivity, so the tally of signs says little here."], "members": [{"member": "a charge of +1", "note": "It's rough in r²SCAN and PBEsol, for a reason that its own record gives.", "r²SCAN": 9.17, "HSE06": 7.93, "PBEsol": 11.4}, {"member": "a charge of 0", "r²SCAN": 4.28, "HSE06": 4.13, "PBEsol": 6.22}, {"member": "a charge of −1", "note": "It's rough in r²SCAN, for a reason that its own record gives.", "r²SCAN": 4.53}], "agreement": {"all methods": {"on_each_member's_sign": {"agree": 2, "disagree": 0}, "on_each_pair's_order": {"agree": 1, "disagree": 0}}, "HSE06 against r²SCAN": {"on_each_member's_sign": {"agree": 2, "disagree": 0}, "on_each_pair's_order": {"agree": 1, "disagree": 0}, "mean_difference": -0.695, "mean_absolute_difference_as_percent_of_the_mean_size": 10.3, "mean_absolute_difference_in_changes_between_members_as_percent_of_their_mean_size": 22.3}, "PBEsol against r²SCAN": {"on_each_member's_sign": {"agree": 2, "disagree": 0}, "on_each_pair's_order": {"agree": 1, "disagree": 0}, "mean_difference": 2.08, "mean_absolute_difference_as_percent_of_the_mean_size": 31.0, "mean_absolute_difference_in_changes_between_members_as_percent_of_their_mean_size": 5.9}}}, {"quantity": "the fall in the conductivity, as a mean over directions, at 300 K with 1e20 defects per cm³, in per cent", "methods_and_checks": ["Each value is from VASP's force constants in that method, our T-matrix for one defect, and phono3py's Boltzmann equation, with our own sum over the three lowest branches. HSE06 and PBEsol take part of their force constants from r²SCAN, so the three aren't independent. Scattering by free carriers is left out, and for dopants that give them the measured added resistivity is typically four times r²SCAN's. For other impurities r²SCAN's is typically off by a factor of 1.6, either way. Both missed our pass mark of 1.5. Defects nearly always lower the conductivity, so the tally of signs says little here."], "members": [{"member": "a charge of +1", "note": "It's rough in r²SCAN and PBEsol, for a reason that its own record gives.", "r²SCAN": 59.3, "HSE06": 57.0, "PBEsol": 59.1}, {"member": "a charge of 0", "r²SCAN": 40.5, "HSE06": 40.9, "PBEsol": 44.2}, {"member": "a charge of −1", "note": "It's rough in r²SCAN, for a reason that its own record gives.", "r²SCAN": 41.9}], "agreement": {"margin": 1.0, "all methods": {"on_each_member's_sign": {"agree": 2, "disagree": 0}, "on_each_pair's_order": {"agree": 1, "disagree": 0}}, "HSE06 against r²SCAN": {"on_each_member's_sign": {"agree": 2, "disagree": 0}, "on_each_pair's_order": {"agree": 1, "disagree": 0}, "mean_difference": -0.95, "mean_absolute_difference_as_percent_of_the_mean_size": 2.7, "mean_absolute_difference_in_changes_between_members_as_percent_of_their_mean_size": 14.4}, "PBEsol against r²SCAN": {"on_each_member's_sign": {"agree": 2, "disagree": 0}, "on_each_pair's_order": {"agree": 1, "disagree": 0}, "mean_difference": 1.75, "mean_absolute_difference_as_percent_of_the_mean_size": 3.9, "mean_absolute_difference_in_changes_between_members_as_percent_of_their_mean_size": 20.7}}}]}